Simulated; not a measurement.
{"formula": "HoCu4Au", "space_group": "F-43m", "property": "Bader charges", "method": {"name": "r²SCAN, with Bader's analysis of the density", "program": "our DFT code", "known_error": "In our tests on ten compounds of lanthanides with 4f in the core, our DFT code's charge on the lanthanide was 0.03 to 0.08 e higher than VASP's, and no other element's differed by more."}, "notes": ["A Bader charge is not an oxidation state: in a salt it's usually smaller, and in an alloy it also counts how the atoms share the space.", "Our own script averages the atoms' charges, and gives any maximum of the density on a bond between two like atoms of a non-metal or metalloid to those atoms.", "Electrons between the atoms, as in an electride, count as an atom's unless the density has a maximum there.", "The values leave out spin–orbit coupling.", "The remaining notes are on the crystal's structure and ground state.", "Ho is calculated as trivalent, with its 4f electrons held in the core, so their moment and levels are left out. Its PAW file is pslibrary's, regenerated with an added f projector that was set by agreement with VASP.", "The ground state's values with spin–orbit coupling are our DFT code's without it, plus the changes that VASP finds in r²SCAN, since our DFT code can't add it with our PAW files that hold 4f electrons in the core."], "structure": {"cell": {"a": 7.035}, "sites": [["Ho", "4a", 0, 0, 0], ["Cu", "16e", 0.6242, 0.6242, 0.6242], ["Au", "4c", 0.25, 0.25, 0.25]], "relaxed_in": "r²SCAN", "starting_structure": "a calculated one from the Materials Project"}, "values": {"mean_charges_e": {"Ho": 1.61, "Cu": -0.19, "Au": -0.86}, "mean_basin_volumes_Å3": {"Ho": 14.3, "Cu": 12.8, "Au": 21.4}}, "ground_state": {"method": "r²SCAN", "program": "our DFT code", "energy_above_hull_meV_per_atom": 0, "magnetic_order_without_4f_moments": "none"}, "run_times": {"this_property": ["Our DFT code, r²SCAN single point with Bader charges (6 atoms, 1,024 k-points): 14 s on 4 vCPUs (AMD EPYC)."]}}